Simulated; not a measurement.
{"formula": "Rb2SnSe2S", "space_group": "P-1", "property": "band gap", "method": {"name": "HSE06, without phonons or spin–orbit coupling, but for the values that name the coupling", "program": "dft", "known_error": "In our tests on 150 semiconductors to which it gave 1 to 4 eV, HSE06 missed the measured gap by 0.3 eV on average, and was up to about 1 eV too narrow in ionic ones."}, "notes": ["The change that spin–orbit coupling makes to the gap is from HSE06 made self-consistent with it.", "Coordinates of k are in the reciprocal axes of the conventional cell."], "values": {"band_gap_eV": 2.91, "gap_type": "indirect", "valence_top_at": "zone-boundary point k = (0, 0.5, 0.5)", "conduction_bottom_at": "Γ", "least_direct_gap_eV": 3.01, "least_direct_gap_at": "Γ", "band_gap_with_spin_orbit_eV": 2.87, "least_direct_gap_with_spin_orbit_eV": 2.94}, "structure": {"cell": {"a": 7.065, "b": 7.827, "c": 8.713, "alpha": 75.09, "beta": 71.4, "gamma": 66.92}, "sites": [["Rb", "2i", 0.0868, 0.1949, 0.1399], ["Rb", "2i", 0.3504, 0.5482, 0.3147], ["Sn", "2i", 0.3638, 0.0584, 0.6894], ["Se", "2i", 0.1541, 0.3882, 0.7249], ["Se", "2i", 0.3814, 0.8086, 0.9295], ["S", "2i", 0.278, 0.9523, 0.4815]], "relaxed_in": "r²SCAN+rVV10", "starting_structure": "a calculated one from the Open Quantum Materials Database"}, "ground_state": {"method": "r²SCAN+rVV10", "program": "dft", "energy_above_hull_meV_per_atom": 0, "band_gap_eV": 2.32, "band_gap_with_spin_orbit_eV": 2.3, "magnetic_order": "none"}, "run_times": {"this_property": ["HSE06 single point with band energies (12 atoms, 36 k-points, bands at 7 k-points): 13 s on 32 vCPUs (AMD EPYC).", "HSE06 single point with band energies (12 atoms, 12 k-points, bands at 2 k-points): 10 s on 16 vCPUs (AMD EPYC).", "HSE06+SOC single point with band energies (12 atoms, 12 k-points, bands at 2 k-points): 34 s on 32 vCPUs (AMD EPYC).", "Together these used 28 vCPU-minutes."]}}